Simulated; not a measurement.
{"formula": "Co3CrO8", "space_group": "C2/m", "property": "magnetic ground state among collinear orders", "method": {"name": "r²SCAN+U+rVV10 (U = 2.3 eV on Co and 1 eV on Cr)", "program": "dft", "known_error": "On oxides and halides with a U in our tests, it told rightly whether a magnet has a net moment or is an antiferromagnet in 158 of 184, missed measured ordered moments by 0.3 μB on average, and gave an order to 10 of 11 that really have none. Its competing phases and elements may have used any of our builds. Put on one zero, their energies agreed within 0.13 meV per atom in nine of ten, but about one magnetic run in fifty ended in another state."}, "notes": ["The moments are spins alone, and a site's is that within a sphere whose radius is about 0.4 of its atom's shortest bond.", "A label such as Co2 counts that element's sites, in the structure's order.", "In our tests on oxides, the gap in r²SCAN with a U missed measured ones by 0.5 eV on average, and was about as often too wide as too narrow.", "With a U, an order of the d orbitals can distort a crystal far more than it really does."], "caution": "Some of these results are doubtful; see the notes after them.", "structure": {"cell": {"a": 9.405, "b": 5.593, "c": 5.449, "beta": 122.42}, "sites": [["Co", "2a", 0, 0, 0], ["Co", "4f", 0.25, 0.25, 0.5], ["Cr", "2b", 0, 0.5, 0], ["O", "4i", 0.2352, 0, 0.2563], ["O", "4i", 0.2586, 0, 0.7323], ["O", "8j", 0.0153, 0.2477, 0.2436]], "relaxed_in": "r²SCAN+U+rVV10 (U = 2.3 eV on Co and 1 eV on Cr)", "starting_structure": "a calculated one from the Alexandria database"}, "values": {"magnetic_order": "ferrimagnetic", "kind_of_order_is_decided_in_this_method": false, "net_moment_μB_per_formula_unit": 3.0, "magnetisation_T": 0.29, "site_moments_μB": {"Co2": 1.11, "Co1": -1.0, "Cr": 1.67, "O1": -0.05, "O3": -0.05}, "list_of_orders": [{"order": "parallel spins", "energy_meV_per_magnetic_atom": 0}, {"order": "spins opposed in none of the Co–Co pairs at 2.83 Å, all at 4.66 Å and none at 4.90 Å", "energy_meV_per_magnetic_atom": 0.5}, {"order": "spins opposed in 2/3 of the Co–Co pairs at 2.83 Å, 1/3 at 4.66 Å and 2/3 at 4.90 Å", "energy_meV_per_magnetic_atom": 1.7}, {"order": "the ground state's order (spins opposed in 2/3 of the Co–Co pairs at 2.83 Å, 2/3 at 4.66 Å and 2/3 at 4.90 Å)", "energy_meV_per_magnetic_atom": 1.8}, {"order": "Co opposed to Cr", "energy_meV_per_magnetic_atom": 37}]}, "ground_state": {"method": "r²SCAN+U+rVV10", "program": "dft", "energy_above_hull_meV_per_atom": 237}, "notes_on_the_results": {"notes": ["By their coarse meshes of k-points, the list's energies can be several meV off.", "The crystal's relaxation began in space group R-3m with 12 atoms in the primitive cell, and didn't keep that symmetry.", "Another structure of this formula, one from the Materials Project in space group P6_3mc, lies 46 meV per atom below the crystal.", "The magnetic order is undecided, since the lowest states are too close to rank with confidence. One of them has opposed spins and no net moment, and the values are for another. Spins are opposed in all of the Co1–Cr pairs at 2.80 Å and in none of the Co2–Co2 pairs at 2.80 Å.", "No state is clearly lower than this one, of those found from 22 collinear starts. The list's distances and energies, per Co or Cr atom, are from rougher runs with fewer k-points, on the structure relaxed from parallel spins. With the two compared states relaxed and with the full k-points, this state lies 2.6 meV per Co or Cr atom below parallel spins. The gap depends on the order: in r²SCAN+U+rVV10 and on the same k-points, another state, with opposed spins and no net moment, has a gap that is 0.06 eV wider. In the rougher runs, an opposed order at +2.3 meV per Co or Cr atom has a gap in r²SCAN+U+rVV10 that is 0.22 eV wider than parallel spins'. The list leaves out further states, from +2.3 up.", "The electrons with a U may settle in several states, and this is the lowest that a search found in this cell. The orbitals with a U have less symmetry than the starting structure, and the atoms were free to follow. A run that starts from free atoms' orbitals, with high parallel spins, ends instead in a metal with moments of 2.4 μB. That lies 250 meV per atom above the lowest state that a search of the orbitals finds, with both on a starting guess that a learned potential had relaxed and DFT hadn't."]}}